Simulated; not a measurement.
{"formula": "Sr3Mn2O6", "space_group": "R-3c", "property": "phonon spectrum", "method": {"name": "harmonic phonons by finite displacements in r²SCAN+U", "program": "The DFT code for the forces and phonopy 4.13 for the interpolation, with our own scripts for the force constants and sums", "known_error": "In our tests of r²SCAN on magnetic insulators, mostly with a U, the highest optical frequency at Γ, without any longitudinal shift, was typically 1% from the measured one and at worst 35% (17 crystals), and the entropy, which lacks the spins' part, up to 22% too low (4)."}, "notes": ["The force constants are from frozen waves at 4 distinct wavevectors, on a superlattice that is at least 13 Å across.", "The LO–TO splitting is from Born charges and ε∞ found by perturbation theory with PBEsol+U, on the crystal as relaxed in PBEsol+U, with a U of 3.9 eV on Mn, so the longitudinal modes and the highest frequency are less sure than the rest.", "The sums over the modes are given whether or not the crystal survives to each temperature, and leave out anharmonicity, thermal expansion and the spins' part.", "The forces are those of its calculated ferrimagnetic order at 0 K.", "An instability between the calculated wavevectors could be missed, as could a weak one to a uniform strain.", "The Debye temperature is that of a Debye spectrum with the same mean frequency, and can lie far from the usual one, which rests on the sound waves.", "The dispersion's lines are in the reciprocal axes of the conventional cell, and run from Γ up to the wave that doubles the primitive cell. A point with * is interpolated, which is least sure for the lowest branches, and can make a real mode imaginary. At ζ = 0 the longitudinal modes have their shift for that direction.", "Wavevectors q are in the reciprocal axes of the conventional cell.", "The remaining notes are on the crystal's structure and ground state.", "In our tests on oxides, the gap in r²SCAN with a U missed measured ones by 0.5 eV on average, and was about as often too wide as too narrow.", "r²SCAN+U can choose the wrong magnetic order, or give one to a crystal that really has none."], "caution": "The crystal's structure or ground state is in some doubt; see the notes after the results.", "values": {"has_imaginary_modes": false, "highest_frequency_cm-1": 620, "optical_frequencies_at_gamma_cm-1": [120, 122, 122, 124, 125, 125, 126, 138, 138, 155, 159, 159, 166, 166, 167, 177, 180, 180, 209, 209, 209, 209, 210, 221, 221, 229, 243, 243, 255, 264, 267, 271, 271, 281, 303, 328, 328, 367, 367, 395, 395, 407, 407, 420, 421, 421, 424, 431, 431, 458, 458, 477, 477, 477, 489, 509, 509, 511, 522, 523, 523, 606, 616], "frequencies_at_zone_boundary_cm-1": {"q = (1/2, 0, 1/2)": [82, 82, 92, 92, 121, 121, 128, 128, 134, 134, 139, 139, 149, 149, 154, 154, 169, 169, 174, 174, 184, 184, 197, 197, 211, 211, 219, 219, 232, 232, 254, 254, 257, 257, 293, 293, 310, 310, 346, 346, 353, 353, 397, 397, 407, 407, 418, 418, 429, 429, 433, 433, 460, 460, 482, 482, 491, 491, 506, 506, 517, 517, 584, 584, 613, 613], "q = (0, 1/2, 1)": [93, 93, 104, 109, 113, 113, 114, 119, 124, 130, 136, 147, 148, 148, 160, 163, 164, 168, 175, 186, 188, 193, 195, 205, 210, 214, 214, 219, 222, 235, 235, 249, 263, 275, 279, 290, 294, 307, 324, 335, 364, 373, 380, 398, 401, 407, 423, 424, 427, 432, 435, 437, 455, 462, 470, 471, 494, 497, 505, 514, 520, 521, 582, 598, 608, 620], "q = (0, 0, 3/2)": [112, 112, 114, 114, 114, 114, 130, 130, 130, 130, 144, 144, 144, 144, 159, 159, 168, 168, 178, 178, 178, 178, 195, 195, 212, 212, 213, 213, 213, 213, 256, 256, 256, 256, 294, 294, 310, 310, 352, 352, 352, 352, 395, 395, 395, 395, 420, 420, 427, 427, 427, 427, 457, 457, 457, 457, 490, 490, 551, 551, 555, 555, 555, 555, 615, 615]}, "dispersion_cm-1": {"(ζ, 0, 0)": {"ζ = 0": [0, 0, 0, 120, 122, 122, 124, 125, 125, 126, 138, 138, 155, 159, 159, 166, 166, 167, 177, 180, 182, 209, 209, 209, 210, 214, 221, 229, 243, 243, 255, 264, 267, 271, 271, 281, 285, 303, 328, 328, 367, 367, 395, 395, 407, 408, 419, 421, 421, 424, 431, 440, 458, 477, 477, 477, 489, 498, 509, 509, 511, 522, 523, 603, 606, 616], "ζ = 3/4*": [88, 95, 99, 101, 113, 118, 124, 126, 131, 133, 135, 142, 148, 155, 157, 163, 164, 170, 173, 179, 188, 191, 194, 198, 207, 214, 216, 220, 221, 229, 244, 248, 267, 279, 281, 287, 298, 310, 329, 333, 368, 369, 386, 390, 402, 410, 417, 426, 427, 430, 434, 437, 451, 460, 467, 469, 490, 493, 510, 513, 528, 542, 580, 588, 608, 619], "ζ = 3/2": [93, 93, 104, 109, 113, 113, 114, 119, 124, 130, 136, 147, 148, 148, 160, 163, 164, 168, 175, 186, 188, 193, 195, 205, 210, 214, 214, 219, 222, 235, 235, 249, 263, 275, 279, 290, 294, 307, 324, 335, 364, 373, 380, 398, 401, 407, 423, 424, 427, 432, 435, 437, 455, 462, 470, 471, 494, 497, 505, 514, 520, 521, 582, 598, 608, 620]}, "(ζ, ζ, 0)": {"ζ = 0": [0, 0, 0, 120, 122, 122, 124, 125, 125, 126, 138, 138, 155, 159, 159, 166, 166, 167, 177, 180, 182, 209, 209, 209, 210, 214, 221, 229, 243, 243, 255, 264, 267, 271, 271, 281, 285, 303, 328, 328, 367, 367, 395, 395, 407, 408, 419, 421, 421, 424, 431, 440, 458, 477, 477, 477, 489, 498, 509, 509, 511, 522, 523, 603, 606, 616], "ζ = 1/3*": [71, 80, 104, 112, 113, 118, 122, 127, 130, 134, 136, 141, 147, 148, 150, 155, 167, 174, 176, 185, 186, 193, 195, 203, 205, 216, 219, 220, 224, 236, 251, 258, 262, 274, 280, 286, 299, 300, 326, 334, 365, 372, 383, 398, 400, 412, 416, 424, 428, 429, 434, 439, 456, 463, 472, 474, 493, 498, 502, 507, 519, 525, 570, 600, 607, 619], "ζ = 1/2": [93, 93, 104, 109, 113, 113, 114, 119, 124, 130, 136, 147, 148, 148, 160, 163, 164, 168, 175, 186, 188, 193, 195, 205, 210, 214, 214, 219, 222, 235, 235, 249, 263, 275, 279, 290, 294, 307, 324, 335, 364, 373, 380, 398, 401, 407, 423, 424, 427, 432, 435, 437, 455, 462, 470, 471, 494, 497, 505, 514, 520, 521, 582, 598, 608, 620]}, "(0, 0, ζ)": {"ζ = 0": [0, 0, 0, 120, 122, 122, 124, 125, 125, 126, 138, 138, 155, 159, 159, 166, 166, 167, 177, 180, 180, 209, 209, 209, 209, 210, 221, 221, 229, 243, 243, 255, 264, 271, 271, 271, 303, 328, 328, 354, 367, 367, 395, 395, 407, 407, 419, 421, 421, 431, 431, 457, 458, 458, 477, 477, 489, 509, 509, 511, 522, 523, 523, 598, 606, 616], "ζ = 3/4*": [71, 71, 107, 107, 110, 123, 123, 129, 129, 129, 135, 141, 154, 154, 154, 159, 166, 166, 179, 179, 191, 191, 194, 208, 210, 214, 214, 215, 223, 223, 233, 233, 280, 280, 286, 287, 302, 316, 337, 337, 358, 358, 396, 396, 403, 403, 423, 423, 428, 429, 429, 452, 453, 453, 474, 474, 491, 491, 507, 507, 514, 563, 563, 594, 611, 616], "ζ = 3/2": [112, 112, 114, 114, 114, 114, 130, 130, 130, 130, 144, 144, 144, 144, 159, 159, 168, 168, 178, 178, 178, 178, 195, 195, 212, 212, 213, 213, 213, 213, 256, 256, 256, 256, 294, 294, 310, 310, 352, 352, 352, 352, 395, 395, 395, 395, 420, 420, 427, 427, 427, 427, 457, 457, 457, 457, 490, 490, 551, 551, 555, 555, 555, 555, 615, 615]}}, "density_of_states": {"bin_width_cm-1": 40, "percent_of_modes": [0, 1, 7, 15, 11, 11, 6, 6, 4, 5, 12, 6, 7, 3, 3, 3]}, "mean_frequency_cm-1": 301, "mean_frequency_by_element_cm-1": {"Sr": 152, "Mn": 265, "O": 388}, "debye_temperature_of_the_mean_frequency_K": 577, "widest_gap_cm-1": 7, "branch_groups": [{"branches": 42, "range_cm-1": [0, 373], "kinetic_energy_percent": {"Sr": 43, "O": 36, "Mn": 21}}, {"branches": 24, "range_cm-1": [380, 620], "kinetic_energy_percent": {"O": 87, "Mn": 13}}], "zero_point_energy_meV_per_atom": 56.0, "vibrational_free_energy_meV_per_atom": {"50 K": 56, "100 K": 54, "200 K": 44, "298 K": 26, "600 K": -69, "1000 K": -252}, "vibrational_entropy_J_per_K_mol_atoms": {"50 K": 1.1, "100 K": 5.2, "200 K": 14.2, "298 K": 21.7, "600 K": 37.4, "1000 K": 49.7}, "isochoric_heat_capacity_J_per_K_mol_atoms": {"50 K": 3.0, "100 K": 9.1, "200 K": 17.0, "298 K": 20.5, "600 K": 23.7, "1000 K": 24.5}, "isochoric_specific_heat_at_298_K_J_per_g_K": 0.481, "mean_on_site_force_constant_N_per_m": {"Sr": 133, "Mn": 288, "O": 157}, "rms_displacement_along_one_axis_at_298_K_Å": {"Sr": 0.072, "Mn": 0.067, "O": 0.079}, "rms_displacement_along_one_axis_at_0_K_Å": {"Sr": 0.038, "Mn": 0.039, "O": 0.056}, "rms_displacement_by_axis_at_298_K_Å": {"Sr": {"c": 0.073, "perpendicular to c": 0.072}, "Mn": {"c": 0.06, "perpendicular to c": 0.07}, "O": {"c": 0.076, "perpendicular to c": 0.081}}}, "structure": {"cell": {"a": 9.598, "c": 10.99}, "sites": [["Sr", "18e", 0.3626, 0, 0.25], ["Mn", "6a", 0, 0, 0.25], ["Mn", "6b", 0, 0, 0], ["O", "36f", 0.0198, 0.1696, 0.394]], "relaxed_in": "r²SCAN+U (U = 1.7 eV on Mn)", "starting_structure": "a guess, made by putting other elements into another crystal's structure, and relaxing or resizing it with learned potentials"}, "ground_state": {"method": "r²SCAN+U", "program": "dft", "energy_above_hull_meV_per_atom": 4, "magnetic_order": "ferrimagnetic", "kind_of_order_is_decided_in_this_method": false}, "notes_on_the_results": {"notes": ["The optical frequencies at Γ are without the shift of the longitudinal modes, which takes none above the highest.", "The zone's boundary is listed only where a wave doubles the cell. The softest mode there has 65% of its kinetic energy on Sr, 21% on Mn and 14% on O, and moves the atoms mostly perpendicular to c.", "The remaining notes are on the crystal's structure and ground state.", "The magnetic order is undecided, since the lowest states are too close to rank with confidence."]}, "run_times": {"this_property": ["r²SCAN+U single point, 57 runs (spin-polarised): from 19 s (22 atoms, 128 k-points) to 3.1 min (44 atoms, 4×4×4 k-mesh) on 16 vCPUs, summing to 92 min.", "PBEsol+U single point, 2 runs (22 atoms, spin-polarised): 17 s (54 k-points) and 28 s (128 k-points) on 4 vCPUs (AMD EPYC).", "PBEsol+U relaxation (22 atoms, 54 k-points, spin-polarised, 5 steps): 12 s on 16 vCPUs (AMD EPYC).", "PBEsol+U single point with band energies, 4 runs (22 atoms, 128 k-points, spin-polarised): from 14 s (bands at 19 k-points) to 18 s (bands at 38 k-points) on 16 vCPUs (AMD EPYC), summing to 65 s.", "PBEsol+U DFPT permittivity and Born charges with their ground state (22 atoms, 54 k-points, further k-points of its own for the field's response, spin-polarised): 44 s on 16 vCPUs (AMD EPYC).", "phonopy, phonon spectrum and thermal properties from given force constants (22 atoms): 4 s on 4 vCPUs (AMD EPYC).", "phonopy, phonon density of states from given force constants (22 atoms): 3 s on 4 vCPUs (AMD EPYC).", "phonopy, phonon dispersion from given force constants (22 atoms): 2 s on 4 vCPUs (AMD EPYC).", "Together these used 25 vCPU-hours."]}}